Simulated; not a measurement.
{"formula": "Zr3MnB7", "space_group": "Cmcm", "property": "Bader charges", "method": {"name": "r²SCAN, with Bader's analysis of the density", "program": "our DFT code", "known_error": "In our tests on over 100 crystals, our DFT code's and VASP's mean charges of an element differed by 0.01 e in the median, and by about 0.3 e at most, in perchlorates, where our DFT code's match a calculation with all the electrons."}, "notes": ["Sites are numbered by element in the order of the structure's list, and are given only where an element's atoms differ by 0.05 e or more.", "A Bader charge is not an oxidation state: in a salt it's usually smaller, and in an alloy it also counts how the atoms share the space.", "Our own script averages the atoms' charges, and gives any maximum of the density on a bond between two like atoms of a non-metal or metalloid to those atoms.", "Electrons between the atoms, as in an electride, count as an atom's unless the density has a maximum there.", "The remaining notes are on the crystal's structure and ground state.", "r²SCAN can give a metal moments that are too large, or that the real one lacks, and can choose the wrong order."], "caution": "The crystal's structure or ground state is in some doubt; see the notes after the results.", "structure": {"cell": {"a": 3.272, "b": 14.951, "c": 9.043}, "sites": [["Zr", "4c", 0, 0.2464, 0.25], ["Zr", "8f", 0, 0.1065, 0.5554], ["Mn", "4c", 0, 0.0495, 0.25], ["B", "4c", 0, 0.4454, 0.25], ["B", "8f", 0, 0.2734, 0.5323], ["B", "8f", 0, 0.3678, 0.6515], ["B", "8f", 0, 0.4828, 0.5932]], "relaxed_in": "r²SCAN", "starting_structure": "a calculated one from the Alexandria database"}, "values": {"mean_charges_e": {"Zr": 1.63, "Mn": 0.64, "B": -0.79}, "charges_of_unlike_sites_e": {"Zr1": 1.57, "Zr2": 1.66, "B1": -1.05, "B2": -0.86, "B3": -0.69, "B4": -0.7}, "mean_basin_volumes_Å3": {"Zr": 12.4, "Mn": 9.1, "B": 9.2}}, "ground_state": {"method": "r²SCAN", "program": "our DFT code", "energy_above_hull_meV_per_atom": 73, "magnetic_order": "ferromagnetic", "kind_of_order_is_decided_in_this_method": false}, "notes_on_the_results": {"notes": ["The remaining notes are on the crystal's structure and ground state.", "The magnetic order is undecided, since the lowest states are too close to rank with confidence."]}, "run_times": {"this_property": ["Our DFT code, r²SCAN single point with Bader charges (22 atoms, 450 k-points, spin-polarised): 70 s on 16 vCPUs (AMD EPYC)."]}}